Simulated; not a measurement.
{"series": "Wet etching by water, with 4 further water molecules: Ga(OH)₂(H₂O) bound to an element of group V", "what_changes": "the group that leaves", "about": "These values are gathered from the members' own records, and the series may have further members that aren't given here. A pair of members is compared in the methods that have both. The methods disagree on it if two put it in opposite orders, each by more than any stated margin, and it's otherwise too close to tell if one is within that margin. Signs are counted likewise. A percentage is null where the mean size is within the margin. Agreement between methods doesn't show that they're right.", "quantities": [{"quantity": "the free-energy barrier at 25 °C, in kJ/mol, as the largest rise from the separate reactants, their complex or an intermediate", "methods_and_checks": ["Each cluster is a free molecule, whose name gives the bond that breaks after a dash, or as atoms 1 and 2 of its SMILES, and one step's rate isn't a film's etch rate. The functionals' values are def2-TZVPD single points by PySCF 2.15.1, in SMD water unless another continuum is named, on B3LYP-D4's structures, which a learned potential proposed, and with B3LYP-D4's vibrations. Any CCSD(T) is Psi4 1.11's DLPNO, with MP2's correction to the basis limit and ωB97M-V's solvation. The separate reactants are the cluster alone, and the etchant with its waters, each at 1 mol/L but for water, which is pure. Every method's barrier is along the path whose top is the lowest found by ωB97M-V, though it may start from a minimum beside that path, and every method's highest free energy is on that same path, which needn't be the lowest by the other methods. These calculations missed their check against measurements. ωB97M-V's barriers are 13 kJ/mol (17%) off on average for molecules in water, and order 49 of 53 clearly different pairs rightly, but its differences are about as far off as the measured ones are large. Against films' etch rates it's 27 kJ/mol (30%) off for Si, Ge and their compounds, and 44 (54%) too low for metals' oxides. It orders only 24 of 35 clear pairs of films rightly, and wrongly makes nitride faster than silica in dilute HF, and Ge slower than Si in H₂O₂.", "A metal starts with at most four neighbours here, fewer than it has in many solids, and so may react far more easily than its film. Its levels include its uptake of water, which is taken to be fast, so they aren't like for like with a nonmetal's. It can take up only the case's own few waters, which it shares with any second metal, so it may still have too few."], "members": [{"member": "Ga(OH)₂(H₂O)–PH₂", "note": "Hydrolysis.", "ωB97M-V": 74.8, "PBE0-D3(BJ)": 63.0, "r²SCAN-D4": 59.1, "LC-ωPBE-D3(BJ)": 60.3, "ωB97M-V in C-PCM": 77.8}, {"member": "Ga(OH)₂(H₂O)–AsH₂", "note": "Hydrolysis.", "ωB97M-V": 81.2, "PBE0-D3(BJ)": 71.9, "r²SCAN-D4": 69.3, "LC-ωPBE-D3(BJ)": 66.6, "ωB97M-V in C-PCM": 95.8}], "agreement": {"margin": 4.0, "all methods": {"on_each_member's_sign": {"agree": 2, "disagree": 0}, "on_each_pair's_order": {"agree": 1, "disagree": 0}}, "PBE0-D3(BJ) against ωB97M-V": {"on_each_member's_sign": {"agree": 2, "disagree": 0}, "on_each_pair's_order": {"agree": 1, "disagree": 0}, "mean_difference": -10.5, "mean_absolute_difference_as_percent_of_the_mean_size": 13.5, "mean_absolute_difference_in_changes_between_members_as_percent_of_their_mean_size": 39.1}, "r²SCAN-D4 against ωB97M-V": {"on_each_member's_sign": {"agree": 2, "disagree": 0}, "on_each_pair's_order": {"agree": 1, "disagree": 0}, "mean_difference": -13.8, "mean_absolute_difference_as_percent_of_the_mean_size": 17.7, "mean_absolute_difference_in_changes_between_members_as_percent_of_their_mean_size": 59.4}, "LC-ωPBE-D3(BJ) against ωB97M-V": {"on_each_member's_sign": {"agree": 2, "disagree": 0}, "on_each_pair's_order": {"agree": 1, "disagree": 0}, "mean_difference": -14.6, "mean_absolute_difference_as_percent_of_the_mean_size": 18.7, "mean_absolute_difference_in_changes_between_members_as_percent_of_their_mean_size": 1.6}, "ωB97M-V in C-PCM against ωB97M-V": {"on_each_member's_sign": {"agree": 2, "disagree": 0}, "on_each_pair's_order": {"agree": 1, "disagree": 0}, "mean_difference": 8.8, "mean_absolute_difference_as_percent_of_the_mean_size": 11.3, "mean_absolute_difference_in_changes_between_members_as_percent_of_their_mean_size": 181.2}}}, {"quantity": "the path's highest free energy above the separate reactants at 25 °C, in kJ/mol", "methods_and_checks": ["Each cluster is a free molecule, whose name gives the bond that breaks after a dash, or as atoms 1 and 2 of its SMILES, and one step's rate isn't a film's etch rate. The functionals' values are def2-TZVPD single points by PySCF 2.15.1, in SMD water unless another continuum is named, on B3LYP-D4's structures, which a learned potential proposed, and with B3LYP-D4's vibrations. Any CCSD(T) is Psi4 1.11's DLPNO, with MP2's correction to the basis limit and ωB97M-V's solvation. The separate reactants are the cluster alone, and the etchant with its waters, each at 1 mol/L but for water, which is pure. Every method's barrier is along the path whose top is the lowest found by ωB97M-V, though it may start from a minimum beside that path, and every method's highest free energy is on that same path, which needn't be the lowest by the other methods. These calculations missed their check against measurements. ωB97M-V's barriers are 13 kJ/mol (17%) off on average for molecules in water, and order 49 of 53 clearly different pairs rightly, but its differences are about as far off as the measured ones are large. Against films' etch rates it's 27 kJ/mol (30%) off for Si, Ge and their compounds, and 44 (54%) too low for metals' oxides. It orders only 24 of 35 clear pairs of films rightly, and wrongly makes nitride faster than silica in dilute HF, and Ge slower than Si in H₂O₂.", "A metal starts with at most four neighbours here, fewer than it has in many solids, and so may react far more easily than its film. Its levels include its uptake of water, which is taken to be fast, so they aren't like for like with a nonmetal's. It can take up only the case's own few waters, which it shares with any second metal, so it may still have too few."], "members": [{"member": "Ga(OH)₂(H₂O)–PH₂", "ωB97M-V": 65.6, "PBE0-D3(BJ)": 43.9, "r²SCAN-D4": 36.5, "LC-ωPBE-D3(BJ)": 49.8, "ωB97M-V in C-PCM": 59.3}, {"member": "Ga(OH)₂(H₂O)–AsH₂", "ωB97M-V": 76.4, "PBE0-D3(BJ)": 56.9, "r²SCAN-D4": 51.0, "LC-ωPBE-D3(BJ)": 59.6, "ωB97M-V in C-PCM": 80.6}], "agreement": {"margin": 4.0, "all methods": {"on_each_member's_sign": {"agree": 2, "disagree": 0}, "on_each_pair's_order": {"agree": 1, "disagree": 0}}, "PBE0-D3(BJ) against ωB97M-V": {"on_each_member's_sign": {"agree": 2, "disagree": 0}, "on_each_pair's_order": {"agree": 1, "disagree": 0}, "mean_difference": -20.6, "mean_absolute_difference_as_percent_of_the_mean_size": 29.0, "mean_absolute_difference_in_changes_between_members_as_percent_of_their_mean_size": 20.4}, "r²SCAN-D4 against ωB97M-V": {"on_each_member's_sign": {"agree": 2, "disagree": 0}, "on_each_pair's_order": {"agree": 1, "disagree": 0}, "mean_difference": -27.2, "mean_absolute_difference_as_percent_of_the_mean_size": 38.4, "mean_absolute_difference_in_changes_between_members_as_percent_of_their_mean_size": 34.3}, "LC-ωPBE-D3(BJ) against ωB97M-V": {"on_each_member's_sign": {"agree": 2, "disagree": 0}, "on_each_pair's_order": {"agree": 1, "disagree": 0}, "mean_difference": -16.3, "mean_absolute_difference_as_percent_of_the_mean_size": 23.0, "mean_absolute_difference_in_changes_between_members_as_percent_of_their_mean_size": 9.3}, "ωB97M-V in C-PCM against ωB97M-V": {"on_each_member's_sign": {"agree": 2, "disagree": 0}, "on_each_pair's_order": {"agree": 1, "disagree": 0}, "mean_difference": -1.05, "mean_absolute_difference_as_percent_of_the_mean_size": 7.4, "mean_absolute_difference_in_changes_between_members_as_percent_of_their_mean_size": 97.2}}}, {"quantity": "the free energy of the whole reaction with the neutral reagent, between separate molecules with no explicit water at 25 °C, in kJ/mol", "methods_and_checks": ["Each cluster is a free molecule, whose name gives the bond that breaks after a dash, or as atoms 1 and 2 of its SMILES, and one step's rate isn't a film's etch rate. The functionals' values are def2-TZVPD single points by PySCF 2.15.1, in SMD water unless another continuum is named, on B3LYP-D4's structures, which a learned potential proposed, and with B3LYP-D4's vibrations. Any CCSD(T) is Psi4 1.11's DLPNO, with MP2's correction to the basis limit and ωB97M-V's solvation. The separate reactants are the cluster alone, and the etchant with its waters, each at 1 mol/L but for water, which is pure.", "Against eight measured equilibria, ωB97M-V's net reactions are 28 kJ/mol (109%) too favourable for the four in which HF replaces a borate's OH, and 6 (47%) off on average for the rest."], "members": [{"member": "Ga(OH)₂(H₂O)–PH₂", "ωB97M-V": -19.5, "PBE0-D3(BJ)": -9.1, "r²SCAN-D4": -17.5, "LC-ωPBE-D3(BJ)": -17.4, "CCSD(T)": -17.9, "ωB97M-V in C-PCM": -21.0}, {"member": "Ga(OH)₂(H₂O)–AsH₂", "ωB97M-V": -3.9, "PBE0-D3(BJ)": 5.7, "r²SCAN-D4": -3.4, "LC-ωPBE-D3(BJ)": -3.9, "CCSD(T)": -2.5, "ωB97M-V in C-PCM": -4.3}], "agreement": {"margin": 4.0, "all methods": {"on_each_member's_sign": {"agree": 1, "disagree": 1}, "on_each_pair's_order": {"agree": 1, "disagree": 0}}, "PBE0-D3(BJ) against ωB97M-V": {"on_each_member's_sign": {"agree": 1, "disagree": 0, "too_close_to_tell": 1}, "on_each_pair's_order": {"agree": 1, "disagree": 0}, "mean_difference": 10.0, "mean_absolute_difference_as_percent_of_the_mean_size": 85.5, "mean_absolute_difference_in_changes_between_members_as_percent_of_their_mean_size": 5.1}, "r²SCAN-D4 against ωB97M-V": {"on_each_member's_sign": {"agree": 1, "disagree": 0, "too_close_to_tell": 1}, "on_each_pair's_order": {"agree": 1, "disagree": 0}, "mean_difference": 1.25, "mean_absolute_difference_as_percent_of_the_mean_size": 10.7, "mean_absolute_difference_in_changes_between_members_as_percent_of_their_mean_size": 9.6}, "LC-ωPBE-D3(BJ) against ωB97M-V": {"on_each_member's_sign": {"agree": 1, "disagree": 0, "too_close_to_tell": 1}, "on_each_pair's_order": {"agree": 1, "disagree": 0}, "mean_difference": 1.05, "mean_absolute_difference_as_percent_of_the_mean_size": 9.0, "mean_absolute_difference_in_changes_between_members_as_percent_of_their_mean_size": 13.5}, "CCSD(T) against ωB97M-V": {"on_each_member's_sign": {"agree": 1, "disagree": 0, "too_close_to_tell": 1}, "on_each_pair's_order": {"agree": 1, "disagree": 0}, "mean_difference": 1.5, "mean_absolute_difference_as_percent_of_the_mean_size": 12.8, "mean_absolute_difference_in_changes_between_members_as_percent_of_their_mean_size": 1.3}, "ωB97M-V in C-PCM against ωB97M-V": {"on_each_member's_sign": {"agree": 1, "disagree": 0, "too_close_to_tell": 1}, "on_each_pair's_order": {"agree": 1, "disagree": 0}, "mean_difference": -0.95, "mean_absolute_difference_as_percent_of_the_mean_size": 8.1, "mean_absolute_difference_in_changes_between_members_as_percent_of_their_mean_size": 7.1}}}]}